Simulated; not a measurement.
{"formula": "Pb5Bi2Te2Se6", "space_group": "P-3m1", "property": "orbital make-up of the electronic states", "method": {"name": "r²SCAN+rVV10, with Löwdin's projections of the states", "program": "our DFT code", "known_error": "In our tests on 61 crystals, our DFT code and VASP agreed within 0.05 eV on a centre and 1 point on a share nine times in ten, but another choice of orbitals often changes a share by 10 to 60% of itself, and typically moves a centre by 0.1 eV, or by 0.3 for an early metal's d and 0.7 for a metal's p."}, "notes": ["Our DFT code projects the states on free atoms' orbitals, made orthogonal by Löwdin's method, and our own script averages over energy, so counts and shares are approximate.", "A shell's centre is the mean energy of the middle 80% of its filled states, over all its element's atoms, and its marks are the means around their 10% and 90% points. Its count includes its share of the bonds, so a formally empty shell has one too.", "Energies are from the valence-band top, and states are counted down to −17 eV. A shell may have gaps between its marks, so its centre is a mean and needn't be a level. Weight in a distant band can pull a mark far out, and the centre too.", "The shares of the highest filled and the lowest empty state are means over any states that are degenerate with them. Those within 0.3 eV can differ, since a flatter band nearby can outweigh that state.", "The rest of the states lies in shells that aren't named, such as most elements' outer s, or in no orbital, as between the atoms.", "These states are calculated without spin–orbit coupling, which would split Bi 6p, Pb 6p, Se 4p and Te 5p, and could mix or swap the make-up of the band edges.", "The remaining notes are on the crystal's structure and ground state.", "The ground state's two gaps alone don't show whether spin–orbit coupling has inverted the bands.", "Without spin–orbit coupling, the gap in r²SCAN+rVV10 of a compound of Pb, Bi or Po can be far wider than the real one, as it is in PbTe and Bi₂Te₃.", "With spin–orbit coupling a gap in r²SCAN+rVV10 is usually too narrow, unless the bands are inverted, so it needn't be nearer the real one than the gap without."], "values": {"filled_shells": {"Pb 6s": {"electrons_per_atom": 1.9, "centre_eV": -7.56, "lower_mark_eV": -9.6, "upper_mark_eV": -1.7}, "Pb 6p": {"electrons_per_atom": 1.6, "centre_eV": null, "lower_mark_eV": null, "upper_mark_eV": -1.6}, "Bi 6s": {"electrons_per_atom": 2.0, "centre_eV": -10.75, "lower_mark_eV": -13.1, "upper_mark_eV": -4.6}, "Bi 6p": {"electrons_per_atom": 2.5, "centre_eV": null, "lower_mark_eV": null, "upper_mark_eV": -1.7}, "Te 5s": {"electrons_per_atom": 1.9, "centre_eV": -10.78, "lower_mark_eV": -12.4, "upper_mark_eV": -7.7}, "Te 5p": {"electrons_per_atom": 4.3, "centre_eV": -2.31, "lower_mark_eV": -4.9, "upper_mark_eV": -0.8}, "Se 4p": {"electrons_per_atom": 4.6, "centre_eV": -2.49, "lower_mark_eV": -5.5, "upper_mark_eV": -0.9}}, "shares_within_0.3_eV_of_the_valence_band_top_percent": {"Se 4p": 42, "Te 5p": 28, "Pb 6s": 14, "Bi 6s": 4, "Bi 6p": 4, "Pb 6p": 4, "Te 5s": 1, "the rest": 3}, "shares_within_0.3_eV_of_the_conduction_band_bottom_percent": {"Pb 6p": 47, "Bi 6p": 20, "Te 5p": 7, "Se 4p": 4, "Te 5s": 2, "Bi 6s": 1, "Pb 6s": 1, "the rest": 18}, "shares_of_the_highest_filled_state_percent": {"Se 4p": 43, "Te 5p": 32, "Pb 6s": 15, "Bi 6s": 6, "Bi 6p": 1, "the rest": 2}, "shares_of_the_lowest_empty_state_percent": {"Pb 6p": 50, "Bi 6p": 23, "Te 5s": 4, "Te 5p": 2, "Se 4p": 1, "Bi 6s": 1, "the rest": 20}}, "structure": {"cell": {"a": 4.329, "c": 28.005}, "sites": [["Pb", "1a", 0, 0, 0], ["Pb", "2d", "1/3", "2/3", 0.1271], ["Pb", "2d", "1/3", "2/3", 0.7457], ["Bi", "2c", 0, 0, 0.3834], ["Te", "2d", "1/3", "2/3", 0.5546], ["Se", "2c", 0, 0, 0.1905], ["Se", "2d", "1/3", "2/3", 0.3175], ["Se", "2d", "1/3", "2/3", 0.9365]], "relaxed_in": "r²SCAN+rVV10", "starting_structure": "a guess, made by putting other elements into another crystal's structure, and relaxing or resizing it with learned potentials"}, "ground_state": {"method": "r²SCAN+rVV10", "program": "our DFT code", "energy_above_hull_meV_per_atom": 0, "magnetic_order": "none"}, "notes_on_the_results": {"notes": ["Part of Pb 6p lies far down, among the s bands, which pull its lower mark down to −12.6 eV, and can pull its centre too, which comes out at −4.03 eV, so neither is given as a value.", "Part of Bi 6p lies far down, among the s bands, which pull its lower mark down to −9.5 eV, and can pull its centre too, which comes out at −3.70 eV, so neither is given as a value."]}, "run_times": {"this_property": ["Our DFT code, r²SCAN+rVV10 single point with density of states (15 atoms, 192 k-points, 675-point k-mesh for the density of states): 76 s on 16 vCPUs (Intel Xeon)."]}}